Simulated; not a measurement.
{"molecule": "SiMe3(nBu)", "what": "How butyltrimethylsilane ionises, takes up an electron and breaks into ions, in the gas", "formula": "C7H18Si", "ligands": {"Me": "methyl", "nBu": "butyl"}, "about": "Each species is calculated as one molecule in vacuum, in its lowest form found. Molecules are chosen to fill series, and some have never been made.", "series": ["The ions of Si(nBu)X3, in the gas", "The ions of SiMe3X, in the gas", "Ions by the loss of X from Si(nBu)X3, in the gas", "Ions by the loss of Me from SiMe3X, in the gas", "Ions by the loss of nBu from Si(nBu)X3, in the gas", "Ions by the loss of X from SiMe3X, in the gas"], "method": {"program": "PySCF 2.15.1, with density fitting. Our own code converges most of its orbitals, by direct minimisation, moves the atoms, and does some of its sums in a faster order.", "structures": "Relaxed in ωB97X-D3(BJ) and def2-TZVP (def2-SVP on C and H past 12 atoms), with core potentials beyond Kr, and with diffuse s and p functions for an anion. Differences of its forces gave the harmonic vibrations. Hirshfeld's charges and spins rest on spherical, spin-restricted Hartree–Fock atoms in their ground configurations, with fractional fillings.", "search": "A neutral's shapes, conformers and spins were searched with the learned potential OrbMol-v2, and then with DFT. Each ion was relaxed in its likely spins, first in def2-SVP, from the neutral's structure, from forms that the potential proposed and, with up to 8 atoms, from stretched and bent ones. It's the lowest form that any start reached, even if its bonds changed. Other isomers weren't searched for, and may lie lower.", "energies": "Differences of single points on those structures, with all electrons and scalar relativity (X2C), in x2c-TZVPPall with diffuse s, p and d functions (on H, x2c-TZVPall with a diffuse s). Each electronic state is the lowest found in ωB97X-D3(BJ), and the other methods start from it. Open shells are unrestricted, and so is a singlet where that was found to lower it. The main method is ωB97M-V, whose VV10 term is added after convergence, and B2GP-PLYP is a double hybrid. Each species has the spin that is lowest in ωB97M-V, unless all three other functionals put another lower. PBE0, and r²SCAN more so, tend to spread a hole or an extra electron too widely, which makes such ions too stable. An anion counts only if it holds its electron, in ωB97M-V and at its own structure, since the energy of one that doesn't depends on the basis.", "CCSD(T)": "On BHandHLYP's determinant of the same state, in x2c-QZVPPall with diffuse s to f functions (on H, x2c-TZVPPall with diffuse s and p). The empty orbitals are cut to the natural ones with fillings over about 10⁻⁴, and MP2 adds the rest. The valence is correlated, with the outer core of groups 1 to 12 and the filled d shell of groups 13 and 14. It isn't extrapolated to a complete basis.", "shared_terms": "Every method's value includes the same spin–orbit shift, from two-component X2C with Boettger's screening, in a split-valence basis, with 30% exact and 70% non-collinear Slater exchange, whose spin part is scaled where a transition metal's spin would otherwise change. In tests that scaling itself lowered a state by up to 0.14 eV (2% of an ionisation energy), and which states had it isn't recorded. The shift can also miss much of a degenerate level's lowering, which matters most in small radicals of heavy metals. Adiabatic values and thresholds are for 0 K, with the same unscaled zero-point energies. Vertical ones have none. An affinity is positive where the anion lies below the neutral.", "neutrals_whose_search_was_refined_in_PBE0-D3(BJ)_in_dft": ["SiMe3(nBu)", "CH3", "SiMe3", "nBu"]}, "checks_against_measurements": ["On 58 measured vertical ionisation energies of main-group molecules (all closed-shell, and mostly halides, hydrides and organics), ωB97M-V is off by a mean of 0.14 eV (1.3%), which passes the limit of 3% that was set beforehand, as do its trends. It had no case like this one, so this counts as unchecked.", "On 34 measured adiabatic ionisation energies of main-group molecules (mostly small hydrides, halides and alkyls, and none of Ga, In, Sn or Zn), ωB97M-V is off by a mean of 0.16 eV (1.6%), which passes the limit of 3% that was set beforehand, as do its trends. It had no case like this one, so this counts as unchecked.", "On 16 measured thresholds of dissociative ionisation (of halomethanes, three hydrides and three carbonyls), ωB97M-V is off by a mean of 0.25 eV (2.1%), which passes the limit of 3% that was set beforehand, as do its trends. It had no case like this one, so this counts as unchecked.", "Vertical affinities and the other thresholds have no check of their own."], "check_of_the_search": "120 of these molecules, of up to 25 atoms, were drawn at random and calculated again from other starts, with twice the search. Of 63 main-group ones, 59 kept their ionisation energies and adiabatic affinity within 0.05 eV (about 0.5% of an ionisation energy), and in 1 a value changed by over 0.2 eV or only one search found the ion. Of 57 with a transition metal, 54 kept their ionisation energies and adiabatic affinity within 0.05 eV (about 0.5% of an ionisation energy), and in none a value changed by over 0.2 eV or only one search found the ion.", "check_in_a_second_code": "Psi4 1.11 repeated ωB97M-V's single points for 56 small molecules drawn at random, from its own first guess and with no search for the electronic state. Of 99 adiabatic ionisation energies and affinities, 88 agree within 0.02 eV (about 0.2% of an ionisation energy, or 1% of an affinity), and 9 differ by over 0.1 eV. In 8 of those Psi4's total energies are the higher, as they would be if it stopped in a higher state. The median difference is 0.3 meV. ", "ionisation": {"vertical_ionisation_energy": {"eV": {"ωB97M-V": 9.74, "PBE0-D3(BJ)": 9.42, "r²SCAN-D4": 9.2, "B2GP-PLYP-D3(BJ)": 9.67, "CCSD(T)": 9.84}, "agreement": "They agree on its sign, and span 0.64 eV (7% of ωB97M-V's).", "of_which_eV": {"spin–orbit": 0.0}}, "adiabatic_ionisation_energy": {"eV": {"ωB97M-V": 8.73, "PBE0-D3(BJ)": 8.53, "r²SCAN-D4": 8.39, "B2GP-PLYP-D3(BJ)": 8.68, "CCSD(T)": 8.83}, "agreement": "They agree on its sign, and span 0.44 eV (5% of ωB97M-V's).", "of_which_eV": {"zero-point": -0.06, "spin–orbit": 0.0}}, "the_ion's_relaxation_from_the_neutral's_structure_in_ωB97M-V_eV": -0.96, "the_orbital_that_is_emptied_in_ωB97M-V": {"percent_on": {"C 2p": 72, "Si 3p": 14, "H 1s": 10}, "rms_radius_Å": 2.1, "without_that_electron_it_is_a": "doublet"}}, "attachment": {"notes": ["At the neutral's structure, SiMe3(nBu)⁻ isn't bound in these calculations, so no vertical affinity is given.", "No form of SiMe3(nBu)⁻ was found that holds its electron and lies less than 1 eV above SiMe3(nBu), in ωB97X-D3(BJ) and without zero-point energy."]}, "breaking": {"a_threshold_is": "The least energy that an electron has to bring, for two parts at rest in their lowest forms. An ion can appear later than that, since no barrier or rate of breaking is calculated, and attachment happens only at the molecule's resonances, which aren't calculated either. A negative threshold means that the step gives out energy. To break a bond into neutrals or an ion pair, an electron usually has to excite the molecule first, which can take several eV more than the energy given. Only the breaks that are listed were calculated, and another, such as one within a ligand or the loss of H2 or HX, may need less.", "breaks": [{"parts": [{"species": "SiMe2(nBu)", "name": "butyldimethylsilicon", "spins": {"SiMe2(nBu)": "doublet", "SiMe2(nBu)⁺": "singlet", "SiMe2(nBu)⁻": "singlet"}, "in_ωB97M-V_eV": {"adiabatic ionisation energy": 5.59, "adiabatic electron affinity": 1.01}}, {"species": "CH3", "name": "methyl radical", "spins": {"CH3": "doublet", "CH3⁺": "singlet", "CH3⁻": "singlet"}, "in_ωB97M-V_eV": {"adiabatic ionisation energy": 9.74, "adiabatic electron affinity": 0.05}}], "thresholds": [{"bond dissociation energy at 0 K": "SiMe3(nBu) → SiMe2(nBu) + CH3", "eV": {"ωB97M-V": 4.04, "PBE0-D3(BJ)": 3.8, "r²SCAN-D4": 3.63, "B2GP-PLYP-D3(BJ)": 3.87, "CCSD(T)": 3.96}, "agreement": "They agree on its sign, and span 0.41 eV (10% of ωB97M-V's).", "of_which_eV": {"zero-point": -0.21, "spin–orbit": 0.0}}, {"dissociative ionisation": "e⁻ + SiMe3(nBu) → SiMe2(nBu)⁺ + CH3 + 2 e⁻", "eV": {"ωB97M-V": 9.64, "PBE0-D3(BJ)": 9.54, "r²SCAN-D4": 9.44, "B2GP-PLYP-D3(BJ)": 9.6, "CCSD(T)": 9.77}, "agreement": "They agree on its sign, and span 0.33 eV (3% of ωB97M-V's).", "of_which_eV": {"zero-point": -0.19, "spin–orbit": 0.0}, "dissociation_energy_of_SiMe3(nBu)⁺_into_these_in_ωB97M-V_eV": 0.91}, {"dissociative ionisation": "e⁻ + SiMe3(nBu) → SiMe2(nBu) + CH3⁺ + 2 e⁻", "eV": {"ωB97M-V": 13.78, "PBE0-D3(BJ)": 13.79, "r²SCAN-D4": 13.78, "B2GP-PLYP-D3(BJ)": 13.64, "CCSD(T)": 13.76}, "agreement": "They agree on its sign, and span 0.15 eV (1% of ωB97M-V's).", "of_which_eV": {"zero-point": -0.17, "spin–orbit": 0.0}, "dissociation_energy_of_SiMe3(nBu)⁺_into_these_in_ωB97M-V_eV": 5.05}, {"dissociative attachment": "e⁻ + SiMe3(nBu) → SiMe2(nBu)⁻ + CH3", "eV": {"ωB97M-V": 3.03, "PBE0-D3(BJ)": 3.0, "r²SCAN-D4": 2.86, "B2GP-PLYP-D3(BJ)": 3.01, "CCSD(T)": 2.95}, "agreement": "They agree on its sign, and span 0.17 eV (6% of ωB97M-V's).", "of_which_eV": {"zero-point": -0.27, "spin–orbit": 0.0}}, {"dissociative attachment": "e⁻ + SiMe3(nBu) → SiMe2(nBu) + CH3⁻", "eV": {"ωB97M-V": 3.99, "PBE0-D3(BJ)": 3.87, "r²SCAN-D4": 3.76, "B2GP-PLYP-D3(BJ)": 3.91, "CCSD(T)": 3.9}, "agreement": "They agree on its sign, and span 0.23 eV (6% of ωB97M-V's).", "of_which_eV": {"zero-point": -0.24, "spin–orbit": 0.0}}, {"ion pair": "e⁻ + SiMe3(nBu) → SiMe2(nBu)⁺ + CH3⁻ + e⁻", "eV": {"ωB97M-V": 9.58, "PBE0-D3(BJ)": 9.61, "r²SCAN-D4": 9.57, "B2GP-PLYP-D3(BJ)": 9.65, "CCSD(T)": 9.72}, "agreement": "They agree on its sign, and span 0.15 eV (2% of ωB97M-V's).", "of_which_eV": {"zero-point": -0.22, "spin–orbit": 0.0}}]}, {"parts": [{"species": "SiMe3", "name": "trimethylsilyl radical", "spins": {"SiMe3": "doublet", "SiMe3⁺": "singlet", "SiMe3⁻": "singlet"}, "in_ωB97M-V_eV": {"adiabatic ionisation energy": 6.05, "adiabatic electron affinity": 0.92}}, {"species": "nBu", "name": "butyl radical", "spins": {"nBu": "doublet", "nBu⁺": "singlet", "nBu⁻": "singlet"}, "in_ωB97M-V_eV": {"adiabatic ionisation energy, to nBu⁺ (rearranged)": 6.95, "adiabatic electron affinity": -0.03}, "notes": ["nBu⁺ has 1 stretched or broken C–H bond (2.02 Å) and 1 new C–H contact at a bonding distance (1.11 Å)."]}], "thresholds": [{"bond dissociation energy at 0 K": "SiMe3(nBu) → SiMe3 + nBu", "eV": {"ωB97M-V": 3.89, "PBE0-D3(BJ)": 3.63, "r²SCAN-D4": 3.46, "B2GP-PLYP-D3(BJ)": 3.74, "CCSD(T)": 3.84}, "agreement": "They agree on its sign, and span 0.43 eV (11% of ωB97M-V's).", "of_which_eV": {"zero-point": -0.19, "spin–orbit": 0.0}}, {"dissociative ionisation": "e⁻ + SiMe3(nBu) → SiMe3⁺ + nBu + 2 e⁻", "eV": {"ωB97M-V": 9.94, "PBE0-D3(BJ)": 9.86, "r²SCAN-D4": 9.75, "B2GP-PLYP-D3(BJ)": 9.91, "CCSD(T)": 10.09}, "agreement": "They agree on its sign, and span 0.34 eV (3% of ωB97M-V's).", "of_which_eV": {"zero-point": -0.21, "spin–orbit": 0.0}, "dissociation_energy_of_SiMe3(nBu)⁺_into_these_in_ωB97M-V_eV": 1.21}, {"dissociative ionisation": "e⁻ + SiMe3(nBu) → SiMe3 + nBu⁺ (rearranged) + 2 e⁻", "eV": {"ωB97M-V": 10.84, "PBE0-D3(BJ)": 10.67, "r²SCAN-D4": 10.56, "B2GP-PLYP-D3(BJ)": 10.78, "CCSD(T)": 10.97}, "agreement": "They agree on its sign, and span 0.41 eV (4% of ωB97M-V's).", "of_which_eV": {"zero-point": -0.19, "spin–orbit": 0.0}, "dissociation_energy_of_SiMe3(nBu)⁺_into_these_in_ωB97M-V_eV": 2.11}, {"dissociative attachment": "e⁻ + SiMe3(nBu) → SiMe3⁻ + nBu", "eV": {"ωB97M-V": 2.97, "PBE0-D3(BJ)": 2.91, "r²SCAN-D4": 2.77, "B2GP-PLYP-D3(BJ)": 2.97, "CCSD(T)": 2.92}, "agreement": "They agree on its sign, and span 0.20 eV (7% of ωB97M-V's).", "of_which_eV": {"zero-point": -0.25, "spin–orbit": 0.0}}, {"dissociative attachment": "e⁻ + SiMe3(nBu) → SiMe3 + nBu⁻", "eV": {"ωB97M-V": 3.92, "PBE0-D3(BJ)": 3.79, "r²SCAN-D4": 3.64, "B2GP-PLYP-D3(BJ)": 3.85, "CCSD(T)": 3.83}, "agreement": "They agree on its sign, and span 0.28 eV (7% of ωB97M-V's).", "of_which_eV": {"zero-point": -0.22, "spin–orbit": 0.0}}, {"ion pair": "e⁻ + SiMe3(nBu) → SiMe3⁻ + nBu⁺ (rearranged) + e⁻", "eV": {"ωB97M-V": 9.91, "PBE0-D3(BJ)": 9.95, "r²SCAN-D4": 9.87, "B2GP-PLYP-D3(BJ)": 10.01, "CCSD(T)": 10.05}, "agreement": "They agree on its sign, and span 0.18 eV (2% of ωB97M-V's).", "of_which_eV": {"zero-point": -0.25, "spin–orbit": 0.0}}]}], "notes": ["In ωB97M-V the lowest dissociative ionisation here is e⁻ + SiMe3(nBu) → SiMe2(nBu)⁺ + CH3 + 2 e⁻, at 9.64 eV. It's the lowest in the other methods too.", "In ωB97M-V the lowest dissociative attachment here is e⁻ + SiMe3(nBu) → SiMe3⁻ + nBu, at 2.97 eV. It's the lowest in the other methods too."]}, "structures": [{"species": "SiMe3(nBu)", "spin": "singlet", "in_ωB97X-D3(BJ)": {"parts": [{"part": "Si", "count": 1, "Hirshfeld_charge_e": 0.38}, {"part": "Me", "count": 3, "distances_Å": {"Si–C": 1.876}, "Hirshfeld_charge_e": -0.1}, {"part": "nBu", "count": 1, "distances_Å": {"Si–C": 1.879}, "Hirshfeld_charge_e": -0.09}], "angles_degrees": {"C–Si–C": [109, 110]}, "zero_point_energy_eV": 6.387, "atoms_Å": "Si 0.000 0.000 0.000; C 0.031 0.140 1.870; H 0.911 -0.374 2.288; H 0.074 1.194 2.189; H -0.866 -0.313 2.323; C 1.574 0.734 -0.707; H 1.672 1.798 -0.436; H 2.464 0.206 -0.328; H 1.585 0.665 -1.807; C -0.119 -1.808 -0.485; H 0.757 -2.370 -0.123; H -0.163 -1.923 -1.580; H -1.018 -2.281 -0.059; C -5.374 0.723 -0.253; C -4.024 1.227 -0.759; C -2.837 0.448 -0.187; C -1.474 0.942 -0.685; H -5.441 0.800 0.845; H -5.529 -0.336 -0.520; H -6.210 1.301 -0.680; H -3.906 2.297 -0.509; H -3.993 1.171 -1.862; H -2.960 -0.622 -0.436; H -2.873 0.503 0.916; H -1.437 0.887 -1.789; H -1.349 2.011 -0.434"}}, {"species": "SiMe3(nBu)⁺", "spin": "doublet", "⟨S²⟩_in_ωB97M-V": 0.75, "starts_relaxed": {"by the learned potential": 32, "by DFT": 3}, "in_ωB97X-D3(BJ)": {"parts": [{"part": "Si", "count": 1, "Hirshfeld_charge_e": 0.5, "Hirshfeld_spin": 0.18}, {"part": "Me", "count": 3, "distances_Å": {"Si–C": 1.842}, "Hirshfeld_charge_e": 0.03, "Hirshfeld_spin": 0.04}, {"part": "nBu", "count": 1, "distances_Å": {"Si–C": 2.183}, "Hirshfeld_charge_e": 0.42, "Hirshfeld_spin": 0.71}], "angles_degrees": {"C–Si–C": [99, 102, 116, 117]}, "zero_point_energy_eV": 6.33, "atoms_Å": "Si 0.000 0.000 0.000; C -0.174 0.296 1.809; H 0.727 -0.122 2.296; H -0.211 1.367 2.057; H -1.049 -0.211 2.239; C 1.378 0.893 -0.837; H 1.421 1.956 -0.558; H 2.321 0.422 -0.506; H 1.331 0.805 -1.933; C -0.338 -1.709 -0.597; H 0.549 -2.321 -0.353; H -0.474 -1.752 -1.688; H -1.205 -2.167 -0.101; C -5.459 0.828 -0.337; C -4.134 1.375 -0.865; C -2.932 0.555 -0.276; C -1.679 1.126 -0.823; H -5.516 0.899 0.760; H -5.603 -0.225 -0.625; H -6.293 1.410 -0.757; H -4.015 2.435 -0.589; H -4.102 1.319 -1.965; H -3.064 -0.498 -0.568; H -2.974 0.633 0.821; H -1.439 0.939 -1.880; H -1.350 2.109 -0.452"}}], "run_times": ["ωB97X-D3(BJ) relaxations of a neutral species, with its vibrations, and its single points in four functionals and with spin–orbit coupling, and its ions at that structure, its Hartree–Fock orbitals and its dipole in small fields, in PySCF, 2 runs (22 to 26 atoms): 796 to 909 s each on 8 vCPUs (AMD EPYC, Intel Xeon).", "CCSD(T) in a quadruple-zeta basis, in PySCF, 3 runs (26 atoms): 916 to 15,386 s each on 32 vCPUs (AMD EPYC, Intel Xeon).", "search over the ions' shapes, conformers and spins, with the learned potential OrbMol-v2, 5 runs (4 to 26 atoms): 24 to 180 s each on 4 vCPUs (AMD EPYC).", "ωB97X-D3(BJ) relaxations of a cation, with its vibrations, and its single points in four functionals and with spin–orbit coupling, in PySCF, 2 runs (22 to 26 atoms): 789 to 1,194 s each on 8 vCPUs (AMD EPYC).", "ωB97X-D3(BJ) relaxations of an anion, in PySCF (26 atoms): 431 s on 8 vCPUs (AMD EPYC).", "search over shapes, conformers and spins, with the learned potential OrbMol-v2 (22 atoms): 71 s on 4 vCPUs (AMD EPYC).", "CCSD(T) in a quadruple-zeta basis, in PySCF, 6 runs (22 atoms): 556 to 7,827 s each on 16 vCPUs (AMD EPYC).", "ωB97X-D3(BJ) relaxations of an anion, with its vibrations, and its single points in four functionals and with spin–orbit coupling, in PySCF (22 atoms): 949 s on 8 vCPUs (Intel Xeon).", "ωB97X-D3(BJ) relaxations of a neutral species, with its vibrations, and its single points in four functionals and with spin–orbit coupling, and its ions at that structure, its Hartree–Fock orbitals and its dipole in small fields, in PySCF, 3 runs (4 to 13 atoms): 35 to 498 s each on 4 vCPUs (AMD EPYC).", "CCSD(T) in a quadruple-zeta basis, in PySCF, 3 runs (4 atoms): 9 to 14 s each on 4 vCPUs (AMD EPYC).", "ωB97X-D3(BJ) relaxations of a cation, with its vibrations, and its single points in four functionals and with spin–orbit coupling, in PySCF, 3 runs (4 to 13 atoms): 17 to 237 s each on 4 vCPUs (AMD EPYC).", "ωB97X-D3(BJ) relaxations of an anion, with its vibrations, and its single points in four functionals and with spin–orbit coupling, in PySCF, 3 runs (4 to 13 atoms): 29 to 309 s each on 4 vCPUs (AMD EPYC).", "CCSD(T) in a quadruple-zeta basis, in PySCF, 6 runs (13 atoms): 53 to 508 s each on 8 vCPUs (AMD EPYC)."]}